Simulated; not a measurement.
{"formula": "Ti2CuGa2", "space_group": "P4/mbm", "property": "orbital make-up of the electronic states", "method": {"name": "r²SCAN, with Löwdin's projections of the states", "program": "our DFT code", "known_error": "In our tests on 61 crystals, our DFT code and VASP agreed within 0.05 eV on a centre and 1 point on a share nine times in ten, but another choice of orbitals often changes a share by 10 to 60% of itself, and typically moves a centre by 0.1 eV, or by 0.3 for an early metal's d and 0.7 for a metal's p."}, "notes": ["Our DFT code projects the states on free atoms' orbitals, made orthogonal by Löwdin's method, and our own script averages over energy, so counts and shares are approximate.", "A shell's centre is the mean energy of the middle 80% of its filled states, over all its element's atoms, and its marks are the means around their 10% and 90% points. Its count includes its share of the bonds, so a formally empty shell has one too.", "Energies are from the Fermi level, and states are counted down to −12 eV, or −17 for Ti 3d, Ga 4s and Ga 4p. A shell may have gaps between its marks, so its centre is a mean and needn't be a level. Weight in a distant band can pull a mark far out, and the centre too.", "Densities of states are of both spins, and are converged to about 5%, except beside narrow peaks and in dips. Those at the Fermi level are averaged over about 0.1 eV, so beside a steep edge they take in its tail.", "The rest of the states lies in shells that aren't named, such as most elements' outer s, or in no orbital, as between the atoms. Most metals' empty p shells aren't projected on, so their neighbours' counts and shares take in part of that weight."], "structure": {"cell": {"a": 6.211, "c": 3.958}, "sites": [["Ti", "4g", 0.1638, 0.6638, 0], ["Cu", "2b", 0, 0, 0.5], ["Ga", "4h", 0.3593, 0.8593, 0.5]], "relaxed_in": "r²SCAN", "starting_structure": "a calculated one from the Alexandria database"}, "values": {"filled_shells": {"Ti 3d": {"electrons_per_atom": 2.9, "centre_eV": -1.57, "lower_mark_eV": -4.7, "upper_mark_eV": -0.3}, "Cu 3d": {"electrons_per_atom": 9.6, "centre_eV": -3.54, "lower_mark_eV": -4.3, "upper_mark_eV": -2.6}, "Ga 4s": {"electrons_per_atom": 1.2, "centre_eV": -7.07, "lower_mark_eV": -9.5, "upper_mark_eV": -2.9}, "Ga 4p": {"electrons_per_atom": 2.6, "centre_eV": -3.13, "lower_mark_eV": -7.1, "upper_mark_eV": -1.0}}, "states_at_the_fermi_level_per_eV_per_atom": 0.43, "mean_states_per_eV_per_atom_in_ranges_from_the_fermi_level": {"−1.5 to 0 eV": 0.65, "−0.3 to 0 eV": 0.55, "0 to 0.3 eV": 0.59, "0 to 1.5 eV": 0.98}, "shares_at_the_fermi_level_percent": {"Ti 3d": 75, "Ga 4p": 14, "Cu 3d": 5, "Ga 4s": 1, "the rest": 5}, "states_at_the_fermi_level_per_eV_per_atom_of_its_element": {"Ti 3d": 0.8, "Cu 3d": 0.1, "Ga 4s": 0.011, "Ga 4p": 0.15}}, "ground_state": {"method": "r²SCAN", "program": "our DFT code", "energy_above_hull_meV_per_atom": 66, "magnetic_order": "none"}, "notes_on_the_results": {"notes": ["Within 1.5 eV of the Fermi level the density of states, per eV and atom and averaged over about 0.1 eV, is highest (1.57) at +1.30 eV. Within 1.5 eV of the Fermi level it is lowest (0.43) at the Fermi level."]}, "run_times": {"this_property": ["Our DFT code, r²SCAN single point with density of states (10 atoms, 324 k-points, 2,057-point k-mesh for the density of states): 14 s on 16 vCPUs (AMD EPYC)."]}}